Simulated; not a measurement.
{"series": "Guests making the same hops into vacancies of amorphous MoN, in which only the guest changes", "guest": "Au", "host": "amorphous MoN", "what": "One Au atom on a site of Mo, hopping into a vacancy of that site's element beside it. A real glass needn't diffuse by vacancies, which can close up, above all when it's warm.", "method": "Plane-wave PAW DFT in our DFT code, in neutral cells at the host's own lattice, with a Gaussian smearing of 0.1 eV and no vibrational terms. r²SCAN relaxed the atoms to about 0.025 eV/Å, and ran climbing-image elastic bands to 0.06, at the one k-point (¼, ¼, ¼) and without the program's default test that a top has only one unstable direction. Its energies are single points with a search for lower electronic states, on a shifted 2×2×2 mesh, with a smooth cutoff centred on 510 eV, and are extrapolated to no smearing. PBEsol and RPBE have the same structures, scaled to the host's volume in that functional, with no relaxation or search of their own, so a very low barrier can come out negative. They start from r²SCAN's state, or for a foreign guest from V to Ni afresh, with a moment on it.", "search": "The learned potential PET-MAD-S 1.6 tried 24 random vacancies, each with up to three of its nearest like atoms. 24 stayed open at both ends of a hop with a barrier, and each took its easiest such hop. r²SCAN ran 12 of them for the host's own atom, and these are among those that it confirmed. So they aren't a fair sample of all its sites, and probably favour that atom over a guest. A guest starts from that atom's band. The potential also relaxed three bowed paths for it, and r²SCAN ran the lowest that went another way, if that was about as low. Other neighbours' hops, and the vacancy's way back round the guest, weren't tried.", "definitions": "The substitution energy is that of exchanging a host atom for the guest, with both elements as reservoirs. It and the binding count from any lower state to which the host relaxed once its atom was put back (host_settled_by_eV). A vacancy's formation energy is against its own element too. The binding is positive where the guest makes the vacancy cheaper to form. The barrier is the path's top over its start. The activation over the host's own atom is the guest's barrier, less that atom's on the same hop and less the binding. An element's reference is its crystal, relaxed in each functional: face-centred cubic Au; body-centred cubic Mo. A rate is (kT/h) exp(−barrier/kT), with that prefactor assumed, for a guest that is already at the start. It ignores the hop back, and so is no rate of diffusion. Neighbours lie within 0.45 Å of the sum of the two covalent radii. Charges and volumes are Bader's, and are null where the program warned of unstable basins at or beside the guest, and for Be, whose charges proved erratic. Moments are Hirshfeld's, and in a host that is otherwise no magnet a small one on the cell alone may be an artefact. atoms_near lists those within 3.6 Å of the guest, by their x, y and z from it in Å. band is at the one k-point, and gives each image's distance of the guest from its start in Å, and its energy in eV. Of the other bands, an unfinished one was usually stopped as too high, so its top is no saddle, and one to no well ends under 0.05 eV below its top. band's_warnings are the program's own codes. estimated_change_at_a_relaxed_volume_eV comes from the pressures and the bulk modulus, and isn't included in any value.", "lab_check": "This sort of host hasn't been checked. In metallic glasses, changes between guests in the main method's mean activation over the host's own atom missed those in measured activation energies of diffusion by 105% of their size.", "known_errors": "Sites differ, and one guest's barriers in one host scatter by a median 60% of their mean. A missed path leaves a barrier too high. Twice as many bowed paths from another seed moved 48 barriers by a mean of 0.000 eV (0.0% of their mean size). Going from the one k-point to the mesh moved 1309 barriers of voids and vacancies by a mean of 0.05 eV (5% of their mean size), and a 3×3×3 mesh then moved 16 voids' barriers by a mean of 0.02 eV (1% of their mean size). VASP's r²SCAN, on the same structures, differed from 23 barriers by a mean of 0.005 eV (0.5% of their mean size). The test of a top's order left 13 voids' barriers unchanged, 12 of them in metallic glasses. Three more, in trial cells of nitrides, gave no comparison, as the repeat found a lower start. No larger cell was tried.", "the_host": {"cells": "3 periodic cells with no surface, chosen from four or five for a low energy and no strong Bragg peak, though so small a cell can be partly ordered or demixed. Learned potentials quenched them from the melt (NEP89, under 1 GPa, at about 400 K/ps; PET-MAD-S 1.6 at about 200 K/ps), with springs to keep hot anions from pairing. The learned PET-MAD-S 1.6 annealed each briefly and kept whichever of 430 or more local disturbances, swaps of unlike atoms among them, lowered it, and r²SCAN relaxed it to about zero stress. Such a glass can still settle further, and a deposited film can be more porous, less pure or crystalline.", "atoms_in_a_cell": {"Mo": 56, "N": 56}, "in_r²SCAN_without_spin": {"density_g_cm3": 7.95, "one_cell's_rough_bulk_modulus_GPa": 240, "states_at_the_Fermi_level_per_eV_and_atom": 0.39, "mean_Bader_charges_e": {"Mo": 1.4, "N": -1.4}}}, "over_the_hops": {"on_Mo_sites": {"substitution_energy_eV": {"count": 4, "r²SCAN's_range": [2.02, 3.84], "r²SCAN's_standard_error": 0.42, "methods'_agreement_beyond_0.05_eV": {"on_each_member's_sign": {"agree": 4, "disagree": 0}, "on_each_pair's_order": {"agree": 5, "disagree": 0, "too_close_to_tell": 1}}}, "binding_to_the_vacancy_eV": null, "barrier_eV": {"count": 4, "r²SCAN's_range": [0.08], "r²SCAN's_standard_error": 0.24, "methods'_agreement_beyond_0.05_eV": {"on_each_member's_sign": {"agree": 3, "disagree": 0, "too_close_to_tell": 1}, "on_each_pair's_order": {"agree": 5, "disagree": 0, "too_close_to_tell": 1}}}, "activation_over_the_host's_own_atom_eV": null}}, "hops": [{"hop": 1, "cell": 1, "between_sites_of": "Mo", "no_binding": "Beside the vacancy the guest led to an arrangement that is lower for the host's own atom too, and that gain would count as binding.", "doubts": ["Some of these results are doubtful; see the notes after them."], "barrier_eV": {"r²SCAN": 0.41, "PBEsol": 0.55}, "end_over_start_eV": {"r²SCAN": -0.99, "PBEsol": -0.92, "RPBE": -0.92}, "substitution_energy_eV": {"r²SCAN": 3.76, "PBEsol": 3.78, "RPBE": 3.67}, "barrier_of_the_host's_own_atom_eV": {"r²SCAN": 0.97, "PBEsol": 1.08, "RPBE": 1.12}, "log10_of_the_hop's_rate_per_s": {"100 °C": {"r²SCAN": 7.4, "PBEsol": 5.4, "RPBE": 7.0, "spread": 2.0}, "400 °C": {"r²SCAN": 10.1, "PBEsol": 9.0, "RPBE": 9.9, "spread": 1.1}}, "in_r²SCAN": {"with_no_vacancy": {"distance_from_the_site_Å": 0.1, "neighbours": {"Mo": {"count": 9, "shortest_Å": 2.66, "mean_Å": 2.95}, "N": {"count": 2, "shortest_Å": 2.17, "mean_Å": 2.3}}, "charge_e": -0.28, "volume_Å³": 17.5, "moment_μB": 0.0}, "at_the_start": {"neighbours": {"Mo": {"count": 8, "shortest_Å": 2.69, "mean_Å": 2.98}, "N": {"count": 3, "shortest_Å": 2.17, "mean_Å": 2.27}}, "charge_e": -0.02, "volume_Å³": 17.9, "moment_μB": 0.0}, "at_the_top": {"neighbours": {"Mo": {"count": 8, "shortest_Å": 2.63, "mean_Å": 2.96}, "N": {"count": 2, "shortest_Å": 2.19, "mean_Å": 2.22}}, "charge_e": -0.13, "volume_Å³": 18.5, "moment_μB": 0.0, "cell's_moment_μB": 0.3}, "moving_most_across_the_top": "Mo, 5.3 Å from the guest", "at_the_end": {"neighbours": {"Mo": {"count": 8, "shortest_Å": 2.89, "mean_Å": 3.02}, "N": {"count": 2, "shortest_Å": 2.05, "mean_Å": 2.07}}, "charge_e": 0.07, "volume_Å³": 19.0, "moment_μB": 0.0}, "jump_Å": 2.22, "neighbours_left_behind": 7, "other_atoms_that_moved_over_1_Å": ["Mo 1.1"], "band": [[0.0, 0.0], [0.0, 0.12], [0.1, 0.16], [0.1, 0.42], [0.3, 0.33], [0.2, 0.37], [0.3, 0.11], [1.3, -0.96], [1.5, -1.14], [1.5, -0.89], [2.2, -0.9]], "band_ended_unconverged_with_forces_eV_Å": {"at_its_top": 0.008, "largest": 0.117}, "moved_with_spin": false, "rise_in_the_cell's_pressure_from_start_to_top_GPa": -0.36, "estimated_change_at_a_relaxed_volume_eV": {"barrier": 0.0}}, "notes_on_the_results": {"doubts": ["The motion across the top is chiefly that of other atoms, so the barrier of the hopping atom's own step may differ."]}}, {"hop": 2, "cell": 1, "between_sites_of": "Mo", "left_the_site": "With no vacancy beside it, the guest slid 1.4 Å off the site.", "no_binding": "The guest's places with and without the vacancy are 1.7 Å apart, so the difference between two sites might count as binding.", "doubts": ["At the start, the guest lies over 1 Å from its place in the hop of the host's own atom."], "barrier_eV": {"r²SCAN": 0.08, "PBEsol": 0.04, "RPBE": 0.02}, "end_over_start_eV": {"r²SCAN": -0.16, "PBEsol": -0.12, "RPBE": -0.12}, "substitution_energy_eV": {"r²SCAN": 3.84, "PBEsol": 3.92, "RPBE": 3.69}, "barrier_of_the_host's_own_atom_eV": {"r²SCAN": 1.17, "PBEsol": 1.1, "RPBE": 1.17}, "vacancy's_formation_energy_with_no_guest_eV": {"r²SCAN": 1.93, "PBEsol": 2.22, "RPBE": 1.52}, "log10_of_the_hop's_rate_per_s": {"100 °C": {"r²SCAN": 11.7, "PBEsol": 12.3, "RPBE": 12.6, "spread": 0.9}, "400 °C": {"r²SCAN": 12.5, "PBEsol": 12.8, "RPBE": 13.0, "spread": 0.5}}, "in_r²SCAN": {"with_no_vacancy": {"distance_from_the_site_Å": 1.4, "neighbours": {"Mo": {"count": 5, "shortest_Å": 2.7, "mean_Å": 2.81}, "N": {"count": 3, "shortest_Å": 2.01, "mean_Å": 2.14}}, "charge_e": 0.26, "volume_Å³": 17.3, "moment_μB": 0.0, "cell's_moment_μB": 0.1}, "at_the_start": {"neighbours": {"Mo": {"count": 4, "shortest_Å": 2.67, "mean_Å": 3.01}, "N": {"count": 3, "shortest_Å": 2.02, "mean_Å": 2.18}}, "charge_e": 0.46, "volume_Å³": 18.6, "moment_μB": 0.0}, "at_the_top": {"neighbours": {"Mo": {"count": 6, "shortest_Å": 2.79, "mean_Å": 3.05}, "N": {"count": 3, "shortest_Å": 2.14, "mean_Å": 2.29}}, "charge_e": 0.24, "volume_Å³": 19.3, "moment_μB": 0.0}, "moving_most_across_the_top": "the guest", "at_the_end": {"neighbours": {"Mo": {"count": 5, "shortest_Å": 2.68, "mean_Å": 2.88}, "N": {"count": 2, "shortest_Å": 2.16, "mean_Å": 2.2}}, "charge_e": 0.03, "volume_Å³": 19.5, "moment_μB": 0.0}, "jump_Å": 1.74, "neighbours_left_behind": 5, "other_atoms_that_moved_over_1_Å": [], "band": [[0.0, 0.0], [0.2, 0.04], [0.5, 0.09], [0.8, 0.02], [1.1, 0.07], [1.2, 0.09], [1.5, 0.07], [1.5, 0.02], [1.6, -0.12], [1.7, -0.13], [1.7, -0.17]], "moved_with_spin": false, "rise_in_the_cell's_pressure_from_start_to_top_GPa": -0.4, "estimated_change_at_a_relaxed_volume_eV": {"barrier": 0.0}}, "notes_on_the_results": {"doubts": ["At the end, a host atom lies over 1 Å from its place in the hop of the host's own atom."]}}, {"hop": 3, "cell": 2, "between_sites_of": "Mo", "no_binding": "The guest's places with and without the vacancy are 1.2 Å apart, so the difference between two sites might count as binding.", "doubts": ["Some of these results are doubtful; see the notes after them."], "barrier_eV": {"r²SCAN": 0.12, "PBEsol": 0.12, "RPBE": 0.05}, "substitution_energy_eV": {"r²SCAN": 2.02, "PBEsol": 2.0, "RPBE": 1.95}, "barrier_of_the_host's_own_atom_eV": {"r²SCAN": 1.79, "PBEsol": 1.87, "RPBE": 1.65}, "vacancy's_formation_energy_with_no_guest_eV": {"r²SCAN": 1.06, "PBEsol": 1.34, "RPBE": 0.83}, "log10_of_the_hop's_rate_per_s": {"100 °C": {"r²SCAN": 11.2, "PBEsol": 11.3, "RPBE": 12.2, "spread": 1.0}, "400 °C": {"r²SCAN": 12.2, "PBEsol": 12.3, "RPBE": 12.8, "spread": 0.6}}, "host_settled_by_eV": {"r²SCAN": 0.22}, "in_r²SCAN": {"with_no_vacancy": {"distance_from_the_site_Å": 0.8, "neighbours": {"Mo": {"count": 7, "shortest_Å": 2.65, "mean_Å": 2.91}, "N": {"count": 2, "shortest_Å": 2.3, "mean_Å": 2.34}}, "charge_e": -0.3, "volume_Å³": 18.6, "moment_μB": 0.0}, "at_the_start": {"neighbours": {"Mo": {"count": 5, "shortest_Å": 2.72, "mean_Å": 2.97}, "N": {"count": 2, "shortest_Å": 2.05, "mean_Å": 2.11}}, "charge_e": 0.2, "volume_Å³": 19.1, "moment_μB": 0.0, "cell's_moment_μB": 0.1, "atoms_near": "N -0.41 -2.00 0.25; N -0.27 2.13 -0.17; N -0.65 0.55 -2.53; Mo 1.46 2.15 0.80; Mo -2.24 -1.24 0.95; N 1.13 -1.57 -2.03; Mo -1.53 1.89 1.46; N -2.78 0.67 0.47; N 2.47 -1.72 0.73; N 1.94 0.73 2.39; Mo -2.45 -0.27 -2.11; Mo 0.31 2.53 -2.12; Mo 0.06 -3.19 -1.37; Mo 0.94 -3.18 1.27; Mo 2.79 -1.85 -1.20; N -1.48 -1.78 2.71"}, "at_the_top": {"neighbours": {"Mo": {"count": 3, "shortest_Å": 2.65, "mean_Å": 2.77}, "N": {"count": 2, "shortest_Å": 2.15, "mean_Å": 2.31}}, "charge_e": 0.0, "volume_Å³": 20.0, "moment_μB": 0.0, "cell's_moment_μB": 0.2}, "moving_most_across_the_top": "the guest", "jump_Å": 1.34, "neighbours_left_behind": 4, "other_atoms_that_moved_over_1_Å": [], "band": [[0.0, 0.0], [0.0, 0.05], [0.2, 0.13], [0.4, 0.08], [0.6, -0.1], [1.1, -0.32], [1.4, -0.66], [1.4, -0.82], [1.4, -1.21], [1.4, -1.35], [1.3, -1.14]], "band's_warnings": ["neb_end_point"], "moved_with_spin": false, "rise_in_the_cell's_pressure_from_start_to_top_GPa": -0.15, "estimated_change_at_a_relaxed_volume_eV": {"barrier": 0.0}}, "notes_on_the_results": {"doubts": ["At the start, a host atom lies over 1 Å from its place in the hop of the host's own atom.", "At the end, a host atom lies over 1 Å from its place in the hop of the host's own atom."]}}, {"hop": 4, "cell": 3, "between_sites_of": "Mo", "no_binding": "The guest's places with and without the vacancy are 1.3 Å apart, so the difference between two sites might count as binding.", "doubts": ["At the start, the guest lies over 1 Å from its place in the hop of the host's own atom.", "Some of these results are doubtful; see the notes after them."], "barrier_of_the_host's_own_atom_eV": {"r²SCAN": 1.16, "PBEsol": 1.19, "RPBE": 1.07}, "vacancy's_formation_energy_with_no_guest_eV": {"PBEsol": 1.6, "RPBE": 0.71}, "log10_of_the_hop's_rate_per_s": {"100 °C": {"r²SCAN": -2.2, "PBEsol": 1.7, "RPBE": -3.3, "spread": 5.0}, "400 °C": {"r²SCAN": 4.8, "PBEsol": 6.9, "RPBE": 4.2, "spread": 2.7}}, "in_r²SCAN": {"with_no_vacancy": {"distance_from_the_site_Å": 0.2, "neighbours": {"Mo": {"count": 7, "shortest_Å": 2.69, "mean_Å": 2.88}, "N": {"count": 1, "shortest_Å": 2.2, "mean_Å": 2.2}}, "charge_e": -0.24, "volume_Å³": 19.1, "moment_μB": 0.0}, "at_the_start": {"neighbours": {"Mo": {"count": 5, "shortest_Å": 2.84, "mean_Å": 3.12}, "N": {"count": 2, "shortest_Å": 1.99, "mean_Å": 2.01}}, "charge_e": 0.39, "volume_Å³": 21.3, "moment_μB": 0.0}, "moving_most_across_the_top": "Mo, 3.0 Å from the guest", "at_the_end": {"neighbours": {"Mo": {"count": 4, "shortest_Å": 2.86, "mean_Å": 3.01}, "N": {"count": 2, "shortest_Å": 1.97, "mean_Å": 1.99}}, "charge_e": 0.45, "volume_Å³": 19.7, "moment_μB": 0.0}, "jump_Å": 1.29, "neighbours_left_behind": 4, "other_atoms_that_moved_over_1_Å": ["N 1.5"], "band": [[0.0, 0.0], [0.7, 0.42], [1.2, 0.38], [1.2, 0.59], [1.2, 0.92], [1.2, 0.99], [1.2, 1.1], [1.3, 1.14], [1.3, 1.02], [1.3, 1.27], [1.3]], "band's_warnings": ["barrier_unreliable"], "other_bands'_tops_eV": ["1.82 (unfinished)"], "moved_with_spin": false, "rise_in_the_cell's_pressure_from_start_to_top_GPa": -1.52, "estimated_change_at_a_relaxed_volume_eV": {"barrier": 0.02}}, "notes_on_the_results": {"doubts": ["The motion across the top is chiefly that of other atoms, so the barrier of the hopping atom's own step may differ.", "The end lies under 0.05 eV below the top, on the band or in the single points, so the guest may fall straight back.", "At the end, the guest lies over 1 Å from its place in the hop of the host's own atom."]}}], "run_times": ["r²SCAN relaxations and elastic bands in our DFT code, for a hop into a vacancy, 8 runs (111 atoms): 52 to 122 s each on one H100.", "searches for lower electronic states, and single points in r²SCAN, PBEsol and RPBE, in our DFT code, 6 runs (111 to 112 atoms): 28 to 104 s each on one H200.", "a search for paths on the learned potential PET-MAD-S 1.6, 4 runs (111 atoms): 77 to 706 s each on 4 vCPUs (Intel Xeon).", "searches for lower electronic states, and single points in r²SCAN, PBEsol and RPBE, in our DFT code, 10 runs (111 to 112 atoms): 31 to 151 s each on one H100.", "r²SCAN relaxations in our DFT code, of a guest on the host's site, 4 runs (112 atoms): 276 to 743 s each on 8 vCPUs (AMD EPYC, Intel Xeon).", "r²SCAN relaxation of an element's crystal in our DFT code, 2 runs (1 atoms): 7 to 9 s each on 8 vCPUs (AMD EPYC).", "PBEsol relaxation of an element's crystal in our DFT code, 2 runs (1 atoms): 7 s each on 8 vCPUs (AMD EPYC).", "RPBE relaxation of an element's crystal in our DFT code, 2 runs (1 atoms): 6 to 7 s each on 8 vCPUs (AMD EPYC)."]}